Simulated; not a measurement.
{"formula": "CsK2TaO4", "space_group": "I-42m", "property": "Bader charges", "method": {"name": "r²SCAN, with Bader's analysis of the density", "program": "our DFT code", "known_error": "In our tests on over 100 crystals, our DFT code's and VASP's mean charges of an element differed by 0.01 e in the median, and by about 0.3 e at most, in perchlorates, where our DFT code's match a calculation with all the electrons."}, "notes": ["A Bader charge is not an oxidation state: in a salt it's usually smaller, and in an alloy it also counts how the atoms share the space.", "Our own script averages the atoms' charges, and gives any maximum of the density on a bond between two like atoms of a non-metal or metalloid to those atoms.", "The values leave out spin–orbit coupling.", "The remaining notes are on the crystal's structure and ground state.", "In a wide-gap oxide of Ti, V, Nb, Ta, Mo or W, the gap in r²SCAN is typically 0 to 15% below the measured edge of absorption, by our tests."], "structure": {"cell": {"a": 6.531, "c": 8.086}, "sites": [["Cs", "2a", 0, 0, 0], ["K", "4d", 0, 0.5, 0.25], ["Ta", "2b", 0, 0, 0.5], ["O", "8i", 0.1657, 0.1657, 0.3696]], "relaxed_in": "r²SCAN", "starting_structure": "a calculated one from the Alexandria database"}, "values": {"mean_charges_e": {"Cs": 0.86, "K": 0.85, "Ta": 2.73, "O": -1.32}, "mean_basin_volumes_Å3": {"Cs": 36.6, "K": 20.8, "Ta": 12.6, "O": 20.4}}, "ground_state": {"method": "r²SCAN", "program": "our DFT code", "energy_above_hull_meV_per_atom": 6, "magnetic_order": "none"}, "run_times": {"this_property": ["Our DFT code, r²SCAN single point with Bader charges (8 atoms, 6×6×6 k-mesh): 21 s on 4 vCPUs (Intel Xeon)."]}}